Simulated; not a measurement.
{"formula": "CaGa2VO6", "space_group": "C2/c", "property": "magnetic ordering temperature, exchange couplings and magnons", "method": {"name": "r²SCAN+U (U = 1 eV on V) fit to collinear orders' energies, with a classical Monte Carlo", "program": "The DFT code and UppASD 6.0.2", "known_error": "On oxides and fluorides with a U it was mostly too low, and came within a quarter of the measured ordering temperature for 7 of 9 in our first test but only 1 of 11 in a second, where it gave 0.1 to 2 times the measured one, and it was far too high for a ferromagnetic iodide."}, "notes": ["These values belong to the calculated collinear order, which may well not be the real one, and another order would have others.", "The couplings are from the energies of collinear orders, with the relaxed crystal held. 16 runs were made, in cells of up to 40 atoms. The k-meshes have 18 to 36 points.", "The magnons are from linear spin-wave theory without anisotropy.", "The Curie–Weiss temperature is much rougher than an ordering temperature, and can have the wrong sign where couplings compete.", "A coupling's neighbours are the number of such pairs that an atom of its first site has, on average.", "With the same couplings, quantum spins S would have mean-field and Curie–Weiss temperatures (S + 1)/S times as large as these classical ones.", "With a U the couplings and magnons may still be too strong. Classical spins order too low, which can hide that in the temperature.", "The remaining notes are on the crystal's structure and ground state.", "r²SCAN+U can choose the wrong magnetic order, or give one to a crystal that really has none.", "A U can give moments to a compound with one d electron that really has none, as it does the metal SrVO₃, and VO₂, whose ions really pair."], "caution": "The crystal's structure or ground state is in some doubt; see the notes after the results.", "structure": {"cell": {"a": 8.958, "b": 10.802, "c": 5.975, "beta": 115.71}, "sites": [["Ca", "4e", 0, 0.1016, 0.25], ["Ga", "8f", 0.1342, 0.4226, 0.1726], ["V", "4e", 0, 0.8031, 0.25], ["O", "8f", 0.1016, 0.2571, 0.0553], ["O", "8f", 0.1206, 0.4402, 0.4748], ["O", "8f", 0.1272, 0.0826, 0.6885]], "relaxed_in": "r²SCAN+U (U = 1 eV on V)", "starting_structure": "a calculated one from the Alexandria database"}, "values": {"neel_temperature_K": 1.6, "mean_field_temperature_K": 2.7, "curie_weiss_temperature_K": -0.15, "model_keeps_the_order": true, "magnon_bandwidth_meV": 2.1, "fastest_magnon_speed_km_per_s": 0.47, "slowest_magnon_speed_km_per_s": 0.26, "mean_spins_with_what_they_induce_μB": {"V": 1.0}, "chief_couplings": [{"pair": "V–V", "distance_Å": 4.32, "neighbours": 2, "spins": "opposed", "J_meV": -0.2}, {"pair": "V–V", "distance_Å": 5.2, "neighbours": 2, "spins": "parallel", "J_meV": 0.17}, {"pair": "V–V", "distance_Å": 5.98, "neighbours": 2, "spins": "parallel", "J_meV": 0.0}, {"pair": "V–V", "distance_Å": 6.47, "neighbours": 2, "spins": "opposed", "J_meV": 0.0}, {"pair": "V–V", "distance_Å": 7.02, "neighbours": 4, "spins": "opposed", "J_meV": 0.0}, {"pair": "V–V", "distance_Å": 7.2, "neighbours": 2, "spins": "parallel", "J_meV": 0.0}, {"pair": "V–V", "distance_Å": 7.86, "neighbours": 4, "spins": "opposed", "J_meV": 0.01}]}, "ground_state": {"method": "r²SCAN+U", "program": "dft", "energy_above_hull_meV_per_atom": 89, "magnetic_order": "antiferromagnetic", "kind_of_order_is_decided_in_this_method": false}, "notes_on_the_results": {"notes": ["They are fitted to E = −Σ J e·e over pairs of unit vectors, so a positive J favours parallel spins. There are 7 couplings, out to 7.9 Å, which take in those of longer bonds. The fit misses the energies by 0.00 meV per spin, where those energies span 0.73 meV per spin.", "All of one atom's couplings add up to: V +0.69 meV. In such a sum each counts as positive where it favours this order. In the model, parallel spins lie 0.37 meV per spin above this order, with the structure held.", "In the model this order is stable against every small turn, so no spiral, canting or other order lies lower.", "The remaining notes are on the crystal's structure and ground state.", "The magnetic order is undecided, since the lowest states are too close to rank with confidence.", "The gap depends on the order: in r²SCAN+U and on the same k-points, another state, with a net moment of 1.0 μB per formula unit, has a gap that is 0.16 eV narrower."]}, "run_times": {"this_property": ["r²SCAN+U single point, 14 runs (40 atoms, spin-polarised): from 13 s (20 k-points) to 23 s (24 k-points) on 16 vCPUs (AMD EPYC), summing to 4.3 min.", "r²SCAN+U single point, 2 runs (20 atoms, 36 k-points, spin-polarised): 24 to 34 s each on 4 vCPUs (AMD EPYC).", "UppASD, classical Heisenberg Monte Carlo temperature scan with the model's ground state and spin waves (4 spins and 36 couplings per cell, supercells of some thousands of spins): 21 s on 16 vCPUs (AMD EPYC).", "Together these used 79 vCPU-minutes."]}}